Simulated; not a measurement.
{"formula": "AgZn2MnS4", "space_group": "I-42m", "property": "electric field gradients and quadrupole couplings", "method": {"name": "r²SCAN", "program": "dft", "known_error": "In our tests on 74 crystals, none a known magnet or with a U, 83 quadrupole couplings lay typically 10% from the measured ones, but small ones can be far off, and in four salts with nearly degenerate d orbitals Fe's Mössbauer splittings were mostly 1.6 to 3 times too large."}, "notes": ["The gradients are for atoms at rest. Vzz is the tensor's principal value of largest size. A coupling is the size of eQVzz/h, for the isotope's tabulated quadrupole moment Q (Stone, IAEA, INDC(NDS)-0833, 2021).", "The gradients are those of the magnetic state, whose order, uneven filling of the orbitals or slight distortion can give a site a gradient or an asymmetry that the structure's symmetry forbids. Where it makes a site's atoms differ, the largest is given. An NQR line leaves out the hyperfine field of that order, which would split it.", "The remaining notes are on the crystal's structure and ground state.", "Without a U, r²SCAN can turn an insulating sulfide or selenide with moments into a metal, as r²SCAN did GaV₄S₈ in our tests, though most such metals had no gap in HSE06 either.", "r²SCAN can give a metal moments that are too large, or that the real one lacks, and can choose the wrong order."], "caution": "Some of these results are doubtful; see the notes after them.", "structure": {"cell": {"a": 5.388, "c": 11.333}, "sites": [["Ag", "2a", 0, 0, 0], ["Zn", "4d", 0, 0.5, 0.25], ["Mn", "2b", 0, 0, 0.5], ["S", "8i", 0.2362, 0.2362, 0.3683]], "relaxed_in": "r²SCAN", "starting_structure": "a calculated one from the Alexandria database"}, "values": {"sites": {"Ag": {"Vzz_1e21_V_per_m2": 0.28, "asymmetry": 0.0}, "Zn": {"Vzz_1e21_V_per_m2": 0.28, "asymmetry": 0.0, "isotope": "67Zn", "quadrupole_coupling_size_MHz": 0.814, "highest_NQR_line_MHz": 0.244}, "Mn": {"Vzz_1e21_V_per_m2": -2.74, "asymmetry": 0.0, "Vzz_axis": "along c", "isotope": "55Mn", "quadrupole_coupling_size_MHz": 21.8, "highest_NQR_line_MHz": 6.55}, "S": {"Vzz_1e21_V_per_m2": -1.14, "asymmetry": 0.2, "isotope": "33S", "quadrupole_coupling_size_MHz": 1.91, "highest_NQR_line_MHz": 0.96}}}, "ground_state": {"method": "r²SCAN", "program": "dft", "energy_above_hull_meV_per_atom": 65, "magnetic_order": "ferromagnetic"}, "notes_on_the_results": {"notes": ["By Löwdin's projections, Mn's d orbitals hold 5.35 electrons, and dxy + dx²−y² − (dxz + dyz)/2 − dz² is 0.00, with z along the axis of Vzz. These counts move charge from anions to cations, so they compare only between sites with like neighbours, and to about 0.03 electron. A positive imbalance makes Vzz more positive, but uneven p orbitals, which aren't counted, often outweigh it.", "At Ag, Zn and S, a coarser mesh of k-points may change the gradient by up to a quarter, or by 0.04 × 10²¹ V/m² where it is small.", "The remaining notes are on the crystal's structure and ground state.", "The Mn ions lie on a symmetry axis and, by a rough count from the net moment, may have their d level partly filled. Uniform strains that split it led to no clearly lower state, but no run started from a Jahn–Teller distortion that alternates from ion to ion. So r²SCAN could have missed a gap that needs such a distortion, or an order of the orbitals or charges."]}, "run_times": {"this_property": ["r²SCAN single point with electric field gradients, 2 runs (8 atoms, spin-polarised): 38 s (1,152 k-points) and 74 s (15×15×15 k-mesh) on 16 vCPUs (AMD EPYC).", "r²SCAN single point (8 atoms, 600 k-points, spin-polarised): 71 s on 4 vCPUs (AMD EPYC).", "Together these used 35 vCPU-minutes."]}}